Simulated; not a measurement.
{"formula": "AgInSe2", "space_group": "I-42d", "property": "relaxed structure and ground state", "method": {"name": "revPBE+D3", "program": "dft", "in_general": "The crystal is relaxed with density functional theory in a plane-wave PAW code, using revPBE+D3, with spin. That is revPBE, a GGA functional, with the D3(BJ) correction for dispersion forces. DFT starts from a learned potential's guess (PET-MAD or PET-OMat) where that lies near the starting structure, and from the starting structure too where the guess goes far. A few collinear magnetic orders are tried wherever a moment survives, and the relaxation keeps the starting symmetry unless such an order lowers it. All this is at 0 K, for perfectly ordered crystals, without zero-point energy, spin–orbit coupling or a Hubbard U."}, "values": {"volume_Å3_per_atom": 27.44, "density_g_per_cm3": 5.76, "formation_energy_eV_per_atom": -0.302, "band_gap_eV": 0.06, "least_direct_gap_eV": 0.06, "magnetic_order": "none"}, "structure": {"cell": {"a": 6.106, "c": 11.776}, "sites": [["Ag", "4a", 0, 0, 0], ["In", "4b", 0, 0, 0.5], ["Se", "8d", 0.2524, 0.25, 0.125]], "relaxed_in": "revPBE+D3", "starting_structure": "a measured one from the Crystallography Open Database", "before_relaxation": {"space_group": "I-42d", "cell": {"a": 6.104, "c": 11.712}, "sites": [["Ag", "4a", 0, 0, 0], ["In", "4b", 0, 0, 0.5], ["Se", "8d", 0.2585, 0.25, 0.125]]}}, "measured": ["Measured at an unlisted temperature: a = 6.104 Å and c = 11.712 Å (Japanese Journal of Applied Physics 19, 85, 1980; COD 1509409). The relaxed volume is 0.6% larger. In the measured cell, the relaxed fractional coordinates put every atom within 0.04 Å of its measured place."], "notes_on_the_results": {"notes": ["Relaxed AgInSe₂: space group I-42d, 8 atoms in the primitive cell, 27.44 Å³ per atom, 5.76 g/cm³", "Neighbours: Ag has 4 Se at 2.62 Å [AgSe₄ tetrahedron]. In has 4 Se at 2.60 Å [InSe₄ tetrahedron]. Se has 2 In at 2.60 Å and 2 Ag at 2.62 Å.", "Formation energy: −0.302 eV per atom, from fcc Ag (space group Fm-3m), fcc In (space group Fm-3m, not its usual form) and trigonal Se (space group P3_121).", "Magnetism: no moments. No lower state came from starting with parallel spins.", "Band gap (revPBE+D3): 0.06 eV, direct, at Γ."]}, "run_times": {"this_calculation": ["revPBE+D3 single point, 5 runs (8 atoms): from 7 s (147 k-points, light settings) to 30 s (147 k-points, spin-polarised, light settings) on 4 vCPUs (Intel Xeon), summing to 94 s.", "revPBE+D3 relaxation (8 atoms, 200 k-points, 6 steps): 85 s on 4 vCPUs (Intel Xeon).", "revPBE+D3 single point with band energies, 3 runs (8 atoms, 200 k-points): from 14 s (bands at 3 k-points) to 49 s (bands at 112 k-points) on 4 vCPUs (Intel Xeon), summing to 79 s.", "s-dftd3, D3 dispersion energies at several volumes (8 atoms): 1 s on 4 vCPUs (AMD EPYC).", "Together these used 17 vCPU-minutes."]}}